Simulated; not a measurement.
{"formula": "HfPd2Zn", "space_group": "I4/mmm", "property": "Bader charges", "method": {"name": "r²SCAN, with Bader's analysis of the density", "program": "our DFT code", "known_error": "In our tests on over 100 crystals, our DFT code's and VASP's mean charges of an element differed by 0.01 e in the median, and by about 0.3 e at most, in perchlorates, where our DFT code's match a calculation with all the electrons."}, "notes": ["A Bader charge is not an oxidation state: in a salt it's usually smaller, and in an alloy it also counts how the atoms share the space.", "Our own script averages the atoms' charges, and gives any maximum of the density on a bond between two like atoms of a non-metal or metalloid to those atoms.", "Electrons between the atoms, as in an electride, count as an atom's unless the density has a maximum there.", "The values leave out spin–orbit coupling."], "structure": {"cell": {"a": 4.044, "c": 7.711}, "sites": [["Hf", "2a", 0, 0, 0], ["Pd", "4d", 0, 0.5, 0.25], ["Zn", "2b", 0, 0, 0.5]], "relaxed_in": "r²SCAN", "starting_structure": "a calculated one from the Open Quantum Materials Database"}, "values": {"mean_charges_e": {"Hf": 1.72, "Pd": -0.87, "Zn": 0.03}, "mean_basin_volumes_Å3": {"Hf": 13.0, "Pd": 18.4, "Zn": 13.3}}, "ground_state": {"method": "r²SCAN", "program": "our DFT code", "energy_above_hull_meV_per_atom": 0, "magnetic_order": "none"}, "run_times": {"this_property": ["Our DFT code, r²SCAN single point with Bader charges (4 atoms, 3,456 k-points): 28 s on 4 vCPUs (AMD EPYC)."]}}